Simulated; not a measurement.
{"fragment": "CH3CH", "formula": "C2H4", "face": "PtSi(011)", "about": "Part of a network of reactions for the thermal atomic layer deposition of PtSi on itself. The slab was cut from the crystal at rev-vdW-DF2's lattice (a = 5.657, b = 3.626, c = 5.967 Å), and is 8.2 Å thick, with its lowest 50% of atoms held and Si outermost. In rev-vdW-DF2 it had the lowest surface energy of 37 endings of 9 low-index faces that aren't polar, each in its smallest cell, at chemical potentials midway between those of the film's equilibria with its two neighbouring solids. In rev-vdW-DF2's tests of this slab with Cl, CO and an adatom, a finer k-mesh than the energies' moved an energy of adsorption by up to 0.02 eV (1.4%), and more held layers by 0.11 eV (9.7%), where the percentages are of those energies' mean size.", "method": "Plane-wave PAW DFT. rev-vdW-DF2 made the structures and vibrations, from starts that learned potentials proposed, and r²SCAN+rVV10, optB88-vdW and RPBE are single points on those structures. optB88-vdW is close kin to rev-vdW-DF2, so their agreement shows little, and RPBE has no dispersion, so it binds large fragments too weakly. A star marks what is adsorbed. Each fragment is alone in its cell on a clean face, where a film that grows is crowded and rough. Energies are electronic, with no zero-point energy unless they say so. The slab is Pt48Si48, with its lowest 48 atoms held, in a cell of 1.58 nm² by 25 Å, with a dipole correction. Its k-mesh is 2×2 shifted for structures and 2×2 shifted for energies, which are extrapolated from a Gaussian smearing of 0.2 eV. Each energy had a search for lower electronic states. rev-vdW-DF2's also tested for a magnet, and the other methods have spin only where it found one. Free molecules and solids were relaxed in rev-vdW-DF2 too, in cells and meshes of their own, and each method has one cutoff for them and the slab. Atoms count as bonded within 1.22 times the sum of their covalent radii plus 0.1 Å, and hollows of different stacking aren't told apart. Wavenumbers are with the slab held still, so by the reduced mass the stretch of a bond to one of its atoms is too low, by up to about half where that atom is much the lighter.", "search": "The learned potential PET-MAD relaxed 40 starts, which were made by docking it at random sites. It then tried 16 changes to the lowest. Another learned potential relaxed 96 more starts. DFT relaxed 5 of the proposed structures.", "known_errors": ["Against 9 binding energies of H, O and small molecules on Ru, Rh and Ir, derived from measurements, the mean absolute error was 0.33 eV (29% of the mean size) in rev-vdW-DF2, 0.49 (43%) in r²SCAN+rVV10, 0.33 (29%) in optB88-vdW and 0.29 (25%) in RPBE. In rev-vdW-DF2, all of them were too strong. RPBE's error is mostly that of NH₃ and two alkanes, which it binds too weakly or not at all. In rev-vdW-DF2, 7 differences between them of over 0.2 eV (0.61 on average) were 25% off, and 100% had the right sign. So rev-vdW-DF2 missed our pass mark (0.2 eV and 25%, with differences under 50% off and 85% right in sign). Trends between faces are barely tested. No measured case had a halogen, a precursor or a large ligand, or was on Mo or a compound.", "A random 75 early fragments were searched again, about three times as hard and from another seed. In rev-vdW-DF2 that found a state over 0.1 eV lower (3% of a mean formation energy) in 6 of them, by at most 0.8 eV. The larger ones among them had had about 50 to 65 starts on PET-MAD, where later ones have 112."], "first_starts_that_became_something_else_on_PET-MAD": {"CH2CH* + H*": 2}, "formation_energy_eV": {"reaction": "2 CH4(g) → CH3CH* + 2 H2(g)", "rev-vdW-DF2": 1.48, "r²SCAN+rVV10": 1.53, "optB88-vdW": 1.48, "RPBE": 2.16, "range": "0.68 eV, 41% of their mean size (0.05 eV without RPBE)", "signs": "agree"}, "in_rev-vdW-DF2": {"bonded": "C to 1 Pt and 1 Si", "bonds_to_the_slab_Å": {"C1–Si(s)": [1.82], "C1–Pt(s)": [2.41]}, "own_bonds_Å": {"C1–H2": 1.1, "C1–C3": 1.5, "C3–H4": 1.1, "C3–H5": 1.1, "C3–H6": 1.1}, "bader_charge_e": -0.72, "bader_charges_e": {"C1": -0.84, "H2": 0.03, "C3": 0.04, "H4": 0.01, "H5": 0.02, "H6": 0.02}, "work_function_eV": {"clean": 5.07, "with_it": 4.85}, "d_band_centre_of_the_bonded_atoms_when_clean_eV": -3.52, "largest_move_of_a_slab_atom_Å": 0.1, "wavenumbers_cm-1": "94 122 205 270 303 550 783 937 978 1078 1238 1345 1411 1424 2907 2959 2989 3009", "poses_and_their_eV_above_it_on_the_structures_mesh": [["C to 1 Pt and 1 Si", 0.0], ["C to 1 Pt and 1 Si", 0.02], ["C to 2 Si", 0.08]], "structure_Å": "C1 0.00 0.00 1.23; H2 0.24 -0.92 1.78; C3 -0.86 0.95 2.00; H4 -1.06 1.89 1.46; H5 -0.37 1.22 2.96; H6 -1.83 0.50 2.26; Pt(s) -0.82 -0.83 -0.88; Si(s) 1.25 0.40 -0.04"}, "run_times": ["a search for a fragment's poses with the learned potential PET-MAD (102 atoms): 256 s on 16 vCPUs (Intel Xeon).", "relaxations with a learned potential, and not DFT (102 atoms): 15 s on one shared H100.", "rev-vdW-DF2 relaxation of a slab, 6 runs (96 to 102 atoms): 43 to 1,010 s each on 16 vCPUs (AMD EPYC, Intel Xeon).", "rev-vdW-DF2 single point on a slab, with a search for lower electronic states, 3 runs (96 to 102 atoms): 25 to 318 s each on 16 vCPUs (AMD EPYC).", "r²SCAN+rVV10 single point on a slab, with a search for lower electronic states, 2 runs (96 to 102 atoms): 137 to 294 s each on 16 vCPUs (AMD EPYC, Intel Xeon).", "optB88-vdW single point on a slab, with a search for lower electronic states, 2 runs (96 to 102 atoms): 42 to 57 s each on 16 vCPUs (AMD EPYC).", "RPBE single point on a slab, with a search for lower electronic states, 2 runs (96 to 102 atoms): 25 to 26 s each on 16 vCPUs (AMD EPYC).", "rev-vdW-DF2 force constants of an adsorbate by finite differences in the DFT code (102 atoms): 3,087 s on 16 vCPUs (Intel Xeon)."]}